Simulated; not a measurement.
{"formula": "Ca8Sn2Ge", "space_group": "C2/m", "property": "magnetic ground state among collinear orders", "method": {"name": "r²SCAN", "program": "dft", "known_error": "On metals with no moment on V to Ni or in an f shell in our tests, it told rightly whether a magnet has a net moment or is an antiferromagnet in 4 of 7, gave moments to 7 of 18 that have no magnetic order, and made weak magnets' moments several times too large. Its competing phases and elements may have used any of our builds. Put on one zero, their energies agreed within 0.13 meV per atom in nine of ten, but about one magnetic run in fifty ended in another state."}, "notes": ["The moments are spins alone, and a site's is that within a sphere whose radius is about 0.4 of its atom's shortest bond.", "A label such as Ca1 counts that element's sites, in the structure's order.", "The values with spin–orbit coupling rest on a further run, with no atom moved and the spins started along c. All the others leave it out.", "The polarisation is averaged over about 0.1 eV."], "caution": "Some of these results are doubtful; see the notes after them.", "structure": {"cell": {"a": 20.432, "b": 5.162, "c": 7.039, "beta": 105.85}, "sites": [["Ca", "4i", 0.092, 0, 0.4361], ["Ca", "4i", 0.1532, 0, 0.9786], ["Ca", "4i", 0.2769, 0, 0.6858], ["Ca", "4i", 0.4705, 0, 0.2034], ["Sn", "4i", 0.3201, 0, 0.2731], ["Ge", "2a", 0, 0, 0]], "relaxed_in": "r²SCAN", "starting_structure": "a calculated one from the Alexandria database"}, "values": {"magnetic_order": "ferromagnetic", "kind_of_order_is_decided_in_this_method": false, "net_moment_μB_per_formula_unit": 2.8, "magnetisation_T": 0.091, "site_moments_μB": {"Ca1": 0.1, "Ca2": 0.11, "Ca3": 0.15, "Ca4": 0.08, "Ge": 0.03}, "spin_polarisation_at_fermi_level_percent": 53, "with_spin_orbit": {"sizes_of_spin_moments_μB": {"Ca": 0.14}, "net_spin_moment_μB_per_formula_unit": 3.8}, "without_it_on_the_same_k_points": {"sizes_of_spin_moments_μB": {"Ca": 0.14}, "net_spin_moment_μB_per_formula_unit": 3.8}, "list_of_orders": [{"order": "parallel spins", "energy_meV_per_magnetic_atom": 0}, {"order": "weak moments", "energy_meV_per_magnetic_atom": 4.4}, {"order": "no moments", "energy_meV_per_magnetic_atom": 21}]}, "ground_state": {"method": "r²SCAN", "program": "dft", "energy_above_hull_meV_per_atom": 93}, "notes_on_the_results": {"notes": ["By their coarse meshes of k-points, the list's energies can be several meV off.", "The magnetic order is undecided, since a rougher run with opposed spins, which are slight within the atomic spheres, ended near or below parallel spins and wasn't followed up. The values are for the lowest of the other states. DFT often gives a metal weak moments that the real one lacks, so this one's may not be real.", "No state is clearly lower than this one, of those found from 13 collinear starts. The list's distances and energies, per Ca, are from rougher runs with fewer k-points, on the structure relaxed from parallel spins. With the two compared states relaxed and with the full k-points, the best other state, which has no moments, lies 8.3 meV per Ca higher. One rougher run, whose opposed spins are slight within the atomic spheres, ended 0.4 meV per Ca below parallel spins, and isn't counted among the other states. So parallel spins may lead by less or not at all.", "Its states at the Fermi level have no value with spin–orbit coupling, since the ground state and the further runs with it and without it don't all have the same net moment, which may or may not be the coupling's doing."]}}